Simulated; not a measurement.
{"film": "amorphous In–Ga–Zn oxide (In:Ga:Zn = 5:1:6)", "defect": "one added F", "series": "Added F atoms in amorphous In–Ga–Zn oxide (In:Ga:Zn = 5:1:6), from site to site", "method": "Plane-wave PAW DFT in our DFT code, at the one k-point (¼, ¼, ¼) and at the film's own fixed lattice. r²SCAN found the structures, with the middle of a smooth cutoff at 330 eV in the searches and then at 540 eV. HSE06, DD-PBE0 and HISS are single points at those structures, at 510 eV. DD-PBE0 has 1/ε∞ = 0.256 of exact exchange, by the film's calculated ε∞, and HISS is a double range-separated hybrid. An even number of electrons was relaxed without spin, and then tested for a lower magnetic state in r²SCAN, but not in the hybrids. \"HSE06, relaxed\" is no single point, but has each structure converged again in HSE06. At each charge DFT relaxed starting structures about the site. Where a first round of those gave a form of the wanted sort, with an even number of electrons, a learned potential proposed more. The lowest form of that sort was taken, which needn't be the lowest in the cell. Where hops were searched, it then settled, step by step, into any lower minimum that it reaches with its charge kept, either over less than 0.2 eV or, if that minimum is no hop away, by a way no higher than its lowest hop. The film wasn't annealed about it. Only the ion F⁻ was searched, between the film's atoms or in the place of an O that it pushes out. The first starts lay within about 3.5 Å of the chosen O, and were followed wherever they relaxed to. A formation energy has the Fermi level at the same method's conduction edge, counts F from ½F₂ at rest, and has Kumagai and Oba's correction for a charge's images. The edges are from a 2×2×2 mesh through Γ. Electrons that spread over more than a quarter of the atoms are the band's, and give no value. Atoms' charges and spins, lengths and harmonic wavenumbers are r²SCAN's, the last with all but the defect's own atoms held. A free energy adds the ideal gases, those atoms' modes and an O₂'s spin states, less the chosen O's three modes for each O of the film that those atoms include or replace, and no other change in the film's vibrations or edges. To see whether the glass itself had relaxed, each of r²SCAN's forms was undone and relaxed, which can miss a gain. A form one hop away wasn't, and may include one. It's the end of a hop that was recorded, and others may end lower. In, Ga and Zn count as bonded to O, F or N within 2.65, 2.35 and 2.5 Å, and to Cl within 0.35 more. Two anions are bonded within 2.1 Å, or 2.3 with Cl. A metal's count of O leaves out an added O₂. Its bond to O is broken or made if it passes that length by 0.15 Å on both sides. Coordinates are in Å from the middle of the defect's anions, or from the O that has most of a lone hole, as are a form's distances to the chosen site and to other forms. The film's change leaves out any atom that is added or taken out, with its bonds.", "film's_making": "The film is modelled by 7 cubic, periodic and stoichiometric cells of 162 atoms, with no surface and no hydrogen of their own. A learned potential cooled each from a melt, at 10 K/ps from 1,900 to 700 K, at no pressure. 1 more of this film's cells was dropped for beginning to crystallise. r²SCAN relaxed the cells to zero pressure, though a cube keeps a shear stress of about 1 GPa, and aged them: it put a vacancy (neutral, and +2) or a proton at each O, or a hydride beside each metal atom, relaxed, undid that and relaxed again, and kept any form that was over 0.04 eV lower with no O–O or metal–metal bond. A wider search can still find lower ones. A sputtered or ALD film isn't made so, and its structure may differ.", "known_errors": "At 30 sites of ten such defects in three compositions, r²SCAN's search was repeated with up to twice the starts and other random shakes. Of their 55 forms, 51 kept their energy within 0.05 eV. The other four differed by 0.3 to 0.5 eV (20 to 35% of r²SCAN's mean gap), two each way, so a search can miss a lower form. In cells four times as large, relaxed again in r²SCAN at the lower cutoff and with no new search, 55 formation energies moved by 0.13 eV, and 39 levels by 0.12 (root mean squares; both about 9% of that gap). Those of charged added O, of two holes and of two trapped electrons moved by up to 0.5. At the same structures, 16 r²SCAN levels differed in VASP by 0.04 eV, and 47 formation energies by 0.08 (root mean squares; 3 and 6% of that gap).", "lab_check": "No energy or level of this defect in an amorphous film was compared with a measurement, so those and their trends with composition are unchecked. In crystals, the enthalpies of making ZnF₂ and GaF₃ from their metals' oxides and F₂, with O₂ given off, were compared with measured ones, at 298 K and with r²SCAN's harmonic modes. HSE06's were 2.5% off (0.05 eV for each F; a root mean square), within our bar of 0.2 eV, r²SCAN's and DD-PBE0's 3%, and HISS's 6%. HSE06's gap of amorphous InGaZnO₄ is 21% under measured ones, and DD-PBE0's and HISS's are 8 to 9% over.", "cell": {"atoms": "In30 Ga6 Zn36 O90", "side_Å": 12.66, "film's_density_g/cm³": 6.14}, "site": "cell 1, site 149, an O that was chosen at random, apart from its cell's others", "cell's_gap_eV": {"r²SCAN": 1.02, "HSE06": 2.11, "DD-PBE0": 2.85, "HISS": 3.02, "HSE06, relaxed": 2.17}, "calculated_static_permittivity_in_the_correction": 13.6, "charges": [{"charge": "−1", "starting_structures": "45", "it_is": "a fluoride ion", "its_anions": [{"atom": "F", "its_metals_(and_how_many_O_each_has)": "Zn at 2.12 Å (4 O), In at 2.12 Å (5 O)", "Bader_charge_e": -0.79}], "from_the_chosen_site_Å": 2.73, "film's_change": {"furthest_move": "O by 0.31 Å", "bonds_broken": "1 In–O", "bonds_made": "1 In–O and 1 Zn–O"}, "atoms_within_3.5_Å_xyz": "F 0.00 0.00 0.00; Zn 2.06 -0.47 -0.11; In -1.47 0.75 1.32; Zn 0.98 -0.43 2.33; O -1.03 1.54 -1.94; O -0.89 -1.21 2.25; O 1.56 -1.00 -1.99; O 1.56 -2.07 1.00; O 1.21 2.52 -0.36; O 0.32 1.50 2.39; O -3.01 -0.27 0.25; O -0.93 -2.84 -0.73; O 2.71 0.47 1.54; In 0.38 0.36 -3.15; Zn 0.35 -2.50 -2.02; In -0.34 -2.96 1.27; In -2.74 0.24 -1.83; Zn -0.56 3.27 -0.51", "its_own_atoms'_wavenumbers_cm⁻¹": [390, 240, 192], "formation_energy_eV": {"r²SCAN": -2.82, "HSE06": -2.79, "DD-PBE0": -3.14, "HISS": -3.51, "HSE06, relaxed": -2.81}, "of_which_the_images'_correction_in_r²SCAN_eV": 0.11, "to_add_for_a_free_energy_eV": {"against": "1 bar of F₂", "100 °C": 0.32, "250 °C": 0.44}}], "repeats": [{"method": "r²SCAN in VASP 6.6.1, with its usual PAW potentials (In_d, Ga_d, Zn, O and F), at 600 eV and at the same k-point and structures. Where a filled level lies within 0.5 eV of the conduction edge, the lower of a singlet and a triplet is taken. A charged cell's PBEsol start warns of BRMIX, as it begins from neutral atoms. The gases, the alignment, the gap and the edge are VASP's own, the last two from a run at Γ alone.", "cell's_gap_eV": 0.99, "formation_energy_by_charge_eV": {"−1": -2.81}}], "note_on_the_runs": "A run of rough relaxations has up to four, with the time of all and the steps of the longest.", "run_times": ["rough r²SCAN relaxations of a search, in our DFT code, 13 runs (162 to 163 atoms): 81 to 1,308 s each on 4 vCPUs (AMD EPYC, Intel Xeon).", "relaxations with a learned potential, and not DFT (163 atoms): 5 s on one shared H100.", "r²SCAN relaxation and single point, in our DFT code (163 atoms): 157 s on 8 vCPUs (AMD EPYC).", "single points in HSE06, DD-PBE0, HISS, with the search for lower states, in our DFT code (163 atoms): 37 s on one H100.", "HSE06 relaxation and single point, in our DFT code (163 atoms): 21 s on one H100.", "r²SCAN force constants by finite differences, in our DFT code, 2 runs (162 to 163 atoms): 210 to 245 s each on 8 vCPUs (AMD EPYC, Intel Xeon).", "the molecule F₂ in each method, with its modes, in our DFT code (2 atoms): 209 s on 8 vCPUs (AMD EPYC 9755).", "rough r²SCAN relaxations of a search, in our DFT code (162 atoms): 39 s on 8 vCPUs (AMD EPYC).", "r²SCAN relaxation and single point, in our DFT code (162 atoms): 11 s on one H100.", "single points in HSE06, DD-PBE0, HISS, with the search for lower states, in our DFT code (162 atoms): 40 s on one H200.", "HSE06 relaxation and single point, in our DFT code (162 atoms): 21 s on one H200.", "single points in r²SCAN, HSE06, DD-PBE0, HISS, with the search for lower states, in our DFT code (162 atoms): 117 s on one H200.", "single points in HSE06, with the search for lower states, in our DFT code (162 atoms): 35 s on one H200."]}